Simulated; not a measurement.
{"formula": "CdZn3Se4", "space_group": "P-43m", "property": "core-level binding energy in X-ray photoemission", "of": {"line": "Cd 3d5/2"}, "method": {"name": "HSE06 without the valence electrons' spin–orbit coupling, with a core electron taken out of one atom in a supercell of 32 atoms, and the valence electrons relaxed (ΔSCF)", "program": "dft", "known_error": "In our tests without moments, this calculation in HSE06 put 15 measured lines of elements past Ti too low by 0.4 to 2.8 eV, so only differences between one element's crystals should be set against measurements."}, "notes": ["The hole leaves the supercell charged. The DFT code adds 0.35 eV for its periodic images, with the electrons' permittivity of 6.5 that it gives in r²SCAN.", "Counted from the valence band's top, an energy tells as much of that top as of the atom's charge, and a spectrum that is counted from the Fermi level would lie higher.", "The energies are the calculation's own, with no measured line to set their scale. In the supercell, the DFT code's search for a lower state of the electrons was off. Satellites, vibrations and surfaces are left out.", "The remaining notes are on the crystal's structure and ground state.", "The gap in r²SCAN is typically 20 to 30% too narrow, by our tests."], "caution": "The crystal's structure or ground state is in some doubt; see the notes after the results.", "values": {"binding_energy_from_the_valence_band_top_eV": 401.73, "counted_from": "the valence band's top"}, "structure": {"cell": {"a": 5.783}, "sites": [["Cd", "1a", 0, 0, 0], ["Zn", "3c", 0, 0.5, 0.5], ["Se", "4e", 0.2615, 0.2615, 0.2615]], "relaxed_in": "r²SCAN", "starting_structure": "a calculated one from the Materials Project"}, "ground_state": {"method": "r²SCAN", "program": "dft", "energy_above_hull_meV_per_atom": 14, "magnetic_order": "none"}, "notes_on_the_results": {"notes": ["The same calculation in plain r²SCAN gives 404.34 eV. Part of that difference is the core's own, and alike in all of the element's crystals.", "The remaining notes are on the crystal's structure and ground state.", "Learned potentials relaxed some other structures of this formula and put them higher, and DFT didn't calculate them, so one may still be lower."]}, "run_times": {"this_property": ["HSE06 single point (8 atoms, 32 k-points): 9 s on 16 vCPUs (AMD EPYC).", "r²SCAN DFPT permittivity and Born charges with their ground state (8 atoms, 5×5×5 k-mesh, 7×7×7 k-mesh for the density and further k-points of its own for the field's response): 71 s on 4 vCPUs (AMD EPYC).", "pydefect, image-charge correction: 2 s on 4 vCPUs (AMD EPYC).", "HSE06 ΔSCF core-level binding energy from a ground state and a spin-polarised core-hole run (32 atoms, 2×2×2 k-mesh): 7.2 min on 16 vCPUs (AMD EPYC).", "r²SCAN single point (8 atoms, 32 k-points): 6 s on 4 vCPUs (AMD EPYC).", "r²SCAN ΔSCF core-level binding energy from a ground state and a spin-polarised core-hole run (32 atoms, 2×2×2 k-mesh): 28 s on 16 vCPUs (AMD EPYC).", "Together these used 2.2 vCPU-hours."]}}